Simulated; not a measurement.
{"subject": "A step of wet etching: the Si–Ge bond of Si(GeH₃)(OH)₂–GeH₃, attacked in water by H₂O₂ with NH₃, as an oxidant, with 3 further water molecules", "context": "The cluster is a free molecule that stands for one site of SiGe, with no lattice to hold it. The etchant is met in the SC-1 clean. Clusters and etchants are crossed systematically, so this needn't be a workable etch, and one step's rate isn't a film's etch rate.", "cluster_smiles": "O[Si:1](O)([GeH3])[GeH3:2]", "etchant_smiles": "[OH:3][OH:4].N", "numbered_atoms": "1 is the centre, 2 leaves it, and 3 or an atom like it attacks, and parts from 4. Protons on N, O, S and halogens are free to move, so the names are of the starting forms.", "total_charge": 0, "method": {"search": "A learned potential (OrbMol-v2), with a correction for the solvent that we fitted to DFT, searched at random for the complexes, intermediates and saddles, with protons passing directly or by way of the other molecules. It kept only paths on which the named etchant breaks the named bond, though a water may bind the centre too, and which leave the cluster's other bonds whole. So an attack by another of the molecules, on another bond or on a capping group may be faster. Most of that search ran on a quicker network that we taught to copy the potential, which then refined the lowest. All structures are closed shells, so no path by way of radicals, or of the solid's own electrons and holes, was searched.", "structures_and_vibrations": "B3LYP-D4 in PySCF, in a C-PCM continuum of water with SMD's radii (but at least 2 Å for metals), then converged the lowest candidates, followed each saddle downhill to both its ends by relaxations in short steps, and gave the vibrations, by differences of its forces. Its basis is def2-SVP on H to F, and def2-TZVP on heavier atoms without the main groups' f functions, with diffuse functions on N, chalcogens and halogens. Every structure, vibration and energy here is from DFT or beyond. ", "energies": "Final energies are single points by PySCF, in the def2-TZVPD basis with density fitting, in SMD's continuum of water at 25 °C, with SMD18's radii for Br and I and at least 2 Å for each metal. Elements past Kr have def2's scalar-relativistic core potentials, and there is no other relativity, no spin–orbit coupling and no counterpoise correction. The second continuum is C-PCM, with 1.2 times the van der Waals radii (1.32 Å for H, and at least 2.4 Å for metals) and no surface tensions. The values in a vacuum are on the same structures. There most ions with two or more negative charges don't bind their last electrons, which only the basis holds in. CCSD(T) is a composite estimate of its basis limit in a vacuum, with ωB97M-V's solvation energy added: Hartree–Fock in quadruple zeta, MP2's correlation extrapolated from triple and quadruple zeta (both by PySCF), and Psi4's DLPNO-CCSD(T) less its local MP2 in triple zeta, with its normal cut-offs, but for a tight one on pairs and looser ones on triples. The bases are jun-cc-pV(n+d)Z for H, B to F and Al to Cl, cc-pwCVnZ for the d block, and aug-cc-pwCVnZ less its highest diffuse shell for the heavier p block, with core potentials from Cu on. The d block's outer cores and the heavier p block's d shells are correlated, and other cores are frozen. On 14 small reactions of ours, the local approximation was 0.014 eV (0.6% of their mean size) from canonical CCSD(T) on average, and at most 0.04 eV (3%), and bound every complex a little too weakly.", "charges_and_bond_orders": "Charges, Wiberg's bond orders (both in intrinsic atomic orbitals) and frontier levels are ωB97M-V's in SMD. Atoms are numbered by their lines in that point's own structure, and angles are in degrees.", "free_energies": "A free energy adds to each method's energy the zero-point and thermal terms of a rigid rotor and harmonic oscillator, with Grimme's free-rotor entropy for soft modes, at 1 mol/L. Each state is the lowest arrangement that was found for it, with no symmetry number or entropy of conformers, so values are for one bond. Changes of conformer and of hydrogen bonds, the moves of protons away from an intermediate's centre or within the reactants' and products' complexes, and a metal's uptake of water are all taken to be fast.", "barriers_and_rates": "The barrier is the largest rise in free energy along the path, from the separate reactants, their complex, or any intermediate that is reached before that rise's top. B3LYP-D4, with estimated thermal terms, judges which minima off the path are so reached. But where such a minimum seemed deep enough to raise the barrier, and its way in lay within about 30 kJ/mol of that top, ωB97M-V at 25 °C settles it for all methods. Every method's barrier is along the path that is lowest by ωB97M-V, which needn't be its own lowest. Rates are Eyring's, with no tunnelling or recrossing. The continuum is that of pure water at 25 °C at every temperature, which is a rough stand-in for a hot or concentrated bath, and its own entropy is counted in the energy. Bringing molecules together costs a gas's entropy here, so a barrier from the separate reactants probably grows too fast with temperature, by roughly 15 kJ/mol in 100 K, and these rates give no reliable activation energy."}, "known_errors": "These calculations missed their check against measurements, in every method. On 31 measured rates of molecules in water, ωB97M-V's barriers are 13 kJ/mol (17%) off on average, which is over a hundredfold in rate. It orders 49 of 53 clearly different pairs of molecules' rates rightly, but its differences are about as far off as the measured ones are large. Against 19 etch rates of Si, Ge and their compounds, each taken as one site's barrier, it's 27 kJ/mol (30%) off, and orders only 16 of 21 clear pairs rightly, so it doesn't predict selectivities. Its 22 activation energies are 30 kJ/mol (51%) too low on average. No molecule tested an oxidation, fluoride's attack on Si, or any bond of Si or Ge but Si–O, and nothing tested HfO₂, ZrO₂, a low-k film or any III–V compound but AlN. For bonds of Ge, ωB97M-V rightly makes SiGe slower than Si in TMAH, but with a barrier 40 kJ/mol (46%) too high. That of Ge in H₂O₂ is 57 (83%) too high, which wrongly makes it slower than Si there, though it really etches far faster. In our oxidations by peroxides, ωB97M-V is on average 14 kJ/mol (about 12% of the barrier) above CCSD(T) at 100 highest saddles whose O–O is over 1.7 Å, by up to 49, but on average level with it at 292 shorter ones. So a barrier with a long O–O is probably too high, and its choice between two mechanisms with unlike O–O lengths is unreliable. The products' complex is the lowest oxidised form that was found, which may lie further steps beyond the last saddle. In our own tests, three new searches in place of the one, with an earlier and less thorough way of following them up, moved 102 barriers by 4 kJ/mol (6%) on average, 13 of them by over 10, and by at most 26. Converging and vibrating the structures again in a triple-zeta basis on every atom moved 21 smaller cases' barriers by 1.2 kJ/mol (1.4%) on average, and by at most 4. The forces leave out the grid's response. Adding it, on a finer grid, moved 34 structures' free energies by 0.3 kJ/mol on average (0.4% of a typical barrier), and by at most 3.", "separate_reactants": {"about": "The zero of every level is the cluster alone at 1 mol/L, and the etchant together with its waters at 1 mol/L, each in the continuum. That leaves out the coming together of NH₃ and H₂O₂ from a dilute bath, whose free energy is +3 kJ/mol by ωB97M-V at 1 mol/L, from three waters round each.", "cluster": {"centre": "Si2", "centre's_charge": 1.14, "centre's_neighbours": [{"atoms": "Si2–Ge5", "group": "GeH₃, which leaves", "length_ang": 2.399, "bond_order": 0.91, "charge": 0.15}, {"atoms": "Si2–O1", "group": "OH", "length_ang": 1.664, "bond_order": 0.75, "charge": -0.91, "hydrogen_bonds_accepted": 0, "angle_from_the_leaving_atom": 110}, {"atoms": "Si2–O3", "group": "OH", "length_ang": 1.664, "bond_order": 0.75, "charge": -0.91, "hydrogen_bonds_accepted": 0, "angle_from_the_leaving_atom": 110}, {"atoms": "Si2–Ge4", "group": "GeH₃", "length_ang": 2.386, "bond_order": 0.94, "charge": 0.19, "angle_from_the_leaving_atom": 115}], "highest_filled_eV": -9.09, "lowest_empty_eV": 0.843}, "etchant_with_its_waters": {"molecules": "H₂O₂ + NH₃ + 3 H₂O", "highest_filled_eV": -10.094}}, "mechanism": "oxidation in several steps", "lowest_path_found": [{"point": "the reactants' complex", "molecules": "Ge₂SiH₇O₂⁻ + H₂O₂ + NH₄⁺ + 3 H₂O", "free_energy_at_25_C_kJ_per_mol": {"ωB97M-V": 16.7, "PBE0-D3(BJ)": 9.4, "r²SCAN-D4": 3.3, "LC-ωPBE-D3(BJ)": 16.7, "ωB97M-V in C-PCM": 16.5}, "energy_without_thermal_terms_by_ωB97M-V_kJ_per_mol": -50.9, "centre": "Si2", "centre's_charge": 1.17, "centre's_neighbours": [{"atoms": "Si2–Ge5", "group": "GeH₃, which leaves", "length_ang": 2.401, "bond_order": 0.9, "charge": 0.14}, {"atoms": "Si2–O1", "group": "O", "length_ang": 1.614, "bond_order": 0.88, "charge": -1.01, "hydrogen_bonds_accepted": 3, "angle_from_the_leaving_atom": 111}, {"atoms": "Si2–O3", "group": "OH", "length_ang": 1.666, "bond_order": 0.74, "charge": -0.94, "hydrogen_bonds_accepted": 0, "angle_from_the_leaving_atom": 105}, {"atoms": "Si2–Ge4", "group": "GeH₃", "length_ang": 2.408, "bond_order": 0.87, "charge": 0.11, "angle_from_the_leaving_atom": 111}]}, {"point": "saddle 1", "what": "Between the two ends of its descents, Si2–O6 forms and H20 moves from O6 to N8.", "unstable_mode_per_cm": "782i", "that_mode_mostly_changes": ["O6–H20", "N8–H20"], "free_energy_at_25_C_kJ_per_mol": {"ωB97M-V": 41.1, "PBE0-D3(BJ)": 40.6, "r²SCAN-D4": 32.9, "LC-ωPBE-D3(BJ)": 42.7, "ωB97M-V in C-PCM": 42.8}, "energy_without_thermal_terms_by_ωB97M-V_kJ_per_mol": -18.1, "centre": "Si2", "centre's_charge": 1.13, "centre's_neighbours": [{"atoms": "Si2–Ge5", "group": "GeH₃, which leaves", "length_ang": 2.394, "bond_order": 0.92, "charge": 0.16}, {"atoms": "Si2–O1", "group": "OH", "length_ang": 1.666, "bond_order": 0.73, "charge": -0.89, "hydrogen_bonds_accepted": 1, "angle_from_the_leaving_atom": 116}, {"atoms": "Si2–O3", "group": "OH", "length_ang": 1.684, "bond_order": 0.71, "charge": -0.88, "hydrogen_bonds_accepted": 1, "angle_from_the_leaving_atom": 101}, {"atoms": "Si2–Ge4", "group": "GeH₃", "length_ang": 2.396, "bond_order": 0.92, "charge": 0.18, "angle_from_the_leaving_atom": 115}, {"atoms": "Si2–O6", "group": "O(O)", "length_ang": 2.843, "bond_order": 0.07, "charge": -0.54, "hydrogen_bonds_accepted": 1, "angle_from_the_leaving_atom": 77}], "other_changing_bonds": [{"atoms": "O6–H20", "length_ang": 1.245, "bond_order": 0.39}, {"atoms": "N8–H20", "length_ang": 1.261, "bond_order": 0.47}]}, {"point": "intermediate 1", "what": "an adduct", "molecules": "Ge₂SiH₉O₄⁻ + NH₄⁺ + 3 H₂O", "free_energy_at_25_C_kJ_per_mol": {"ωB97M-V": 25.1, "PBE0-D3(BJ)": 27.3, "r²SCAN-D4": 17.2, "LC-ωPBE-D3(BJ)": 30.8, "ωB97M-V in C-PCM": 25.5}, "energy_without_thermal_terms_by_ωB97M-V_kJ_per_mol": -50.0, "centre": "Si2", "centre's_charge": 1.18, "centre's_neighbours": [{"atoms": "Si2–Ge5", "group": "GeH₃, which leaves", "length_ang": 2.432, "bond_order": 0.85, "charge": 0.12}, {"atoms": "Si2–O1", "group": "OH", "length_ang": 1.707, "bond_order": 0.67, "charge": -0.88, "hydrogen_bonds_accepted": 1, "angle_from_the_leaving_atom": 127}, {"atoms": "Si2–O3", "group": "OH", "length_ang": 1.768, "bond_order": 0.56, "charge": -0.9, "hydrogen_bonds_accepted": 1, "angle_from_the_leaving_atom": 89}, {"atoms": "Si2–Ge4", "group": "GeH₃", "length_ang": 2.407, "bond_order": 0.88, "charge": 0.12, "angle_from_the_leaving_atom": 118}, {"atoms": "Si2–O6", "group": "O(O)", "length_ang": 1.871, "bond_order": 0.47, "charge": -0.55, "hydrogen_bonds_accepted": 1, "angle_from_the_leaving_atom": 81}]}, {"point": "saddle 2", "what": "Between the two ends of its descents, Ge5–O6 forms, Si2–Ge5 breaks, O6–O7 breaks and H20 moves from N8 to O7.", "unstable_mode_per_cm": "256i", "that_mode_mostly_changes": ["O6–O7", "Ge5–O6"], "free_energy_at_25_C_kJ_per_mol": {"ωB97M-V": 42.7, "PBE0-D3(BJ)": 36.2, "r²SCAN-D4": 7.4, "LC-ωPBE-D3(BJ)": 62.5, "ωB97M-V in C-PCM": 39.8}, "energy_without_thermal_terms_by_ωB97M-V_kJ_per_mol": -28.5, "centre": "Si2", "centre's_charge": 1.28, "centre's_neighbours": [{"atoms": "Si2–Ge5", "group": "GeH₃, which leaves", "length_ang": 2.548, "bond_order": 0.64, "charge": 0.07}, {"atoms": "Si2–O1", "group": "OH", "length_ang": 1.755, "bond_order": 0.56, "charge": -0.87, "hydrogen_bonds_accepted": 2, "angle_from_the_leaving_atom": 164}, {"atoms": "Si2–O3", "group": "OH", "length_ang": 1.69, "bond_order": 0.68, "charge": -0.9, "hydrogen_bonds_accepted": 1, "angle_from_the_leaving_atom": 89}, {"atoms": "Si2–Ge4", "group": "GeH₃", "length_ang": 2.414, "bond_order": 0.85, "charge": 0.1, "angle_from_the_leaving_atom": 94}, {"atoms": "Si2–O6", "group": "O(O)", "length_ang": 1.722, "bond_order": 0.65, "charge": -0.57, "hydrogen_bonds_accepted": 0, "angle_from_the_leaving_atom": 73}], "other_changing_bonds": [{"atoms": "Ge5–O6", "length_ang": 2.634, "bond_order": 0.12}, {"atoms": "O6–O7", "length_ang": 1.578, "bond_order": 0.86}]}, {"point": "the products' complex", "molecules": "Ge₂SiH₇O₃⁻ + NH₄⁺ + 4 H₂O", "free_energy_at_25_C_kJ_per_mol": {"ωB97M-V": -446.3, "PBE0-D3(BJ)": -432.5, "r²SCAN-D4": -446.6, "LC-ωPBE-D3(BJ)": -440.4, "ωB97M-V in C-PCM": -439.1}, "energy_without_thermal_terms_by_ωB97M-V_kJ_per_mol": -519.9, "centre": "Si2", "centre's_charge": 1.53, "centre's_neighbours": [{"atoms": "Si2–Ge5", "group": "GeH₃(O), which leaves", "length_ang": 3.17, "bond_order": 0, "charge": 0.82}, {"atoms": "Si2–O1", "group": "O", "length_ang": 1.594, "bond_order": 0.96, "charge": -1.07, "hydrogen_bonds_accepted": 2}, {"atoms": "Si2–O3", "group": "OH", "length_ang": 1.66, "bond_order": 0.73, "charge": -0.94, "hydrogen_bonds_accepted": 0}, {"atoms": "Si2–Ge4", "group": "GeH₃", "length_ang": 2.394, "bond_order": 0.85, "charge": 0.09}, {"atoms": "Si2–O6", "group": "O(Ge)", "length_ang": 1.669, "bond_order": 0.68, "charge": -0.97, "hydrogen_bonds_accepted": 1}], "imaginary_modes_counted_as_real_per_cm": ["5i"]}], "barrier": {"at_25_C_kJ_per_mol": {"ωB97M-V": 42.7, "PBE0-D3(BJ)": 40.6, "r²SCAN-D4": 32.9, "LC-ωPBE-D3(BJ)": 62.5, "ωB97M-V in C-PCM": 42.8}, "range_over_the_methods_kJ_per_mol": 29.6, "that_range_as_percent_of_ωB97M-V's_barrier": 69, "by_ωB97M-V_it_runs": "from the separate reactants to saddle 2", "its_parts_by_ωB97M-V_kJ_per_mol": {"energy_in_a_vacuum": -2.5, "the_continuum": -26.0, "zero_point_energy": 11.1, "thermal_enthalpy": -2.4, "minus_T_times_entropy": 62.6}, "the_same_rise_by_the_structures'_B3LYP-D4_kJ_per_mol": 39.7}, "rates": [{"celsius": 25, "barrier_by_ωB97M-V_kJ_per_mol": 42.7, "log10_of_the_rate_per_second_with_1_mol_per_L_of_etchant_with_its_parts_together": {"ωB97M-V": 5.3, "PBE0-D3(BJ)": 5.7, "r²SCAN-D4": 7.0, "LC-ωPBE-D3(BJ)": 1.9, "ωB97M-V in C-PCM": 5.3}}, {"celsius": 80, "barrier_by_ωB97M-V_kJ_per_mol": 54.3, "log10_of_the_rate_per_second_with_1_mol_per_L_of_etchant_with_its_parts_together": {"ωB97M-V": 4.8, "PBE0-D3(BJ)": 5.2, "r²SCAN-D4": 6.4, "LC-ωPBE-D3(BJ)": 1.9, "ωB97M-V in C-PCM": 4.9}}], "net_reaction": {"about": "That bond's reaction with the neutral reagent, between separate molecules in the continuum with no explicit water, each at 1 mol/L but for water, which is pure. The path's own products may differ from these, as by taking up water. Against eight measured equilibria, ωB97M-V's net reactions are 28 kJ/mol (109%) too favourable for the four in which HF replaces a borate's OH, and 6 (47%) off on average for the rest.", "smiles": "OO + O[Si](O)([GeH3])[GeH3] >> O + O[Si](O)([GeH3])[O][GeH3]", "free_energy_at_25_C_kJ_per_mol": {"ωB97M-V": -470.1, "PBE0-D3(BJ)": -449.2, "r²SCAN-D4": -461.9, "LC-ωPBE-D3(BJ)": -463.4, "CCSD(T)": -476.9, "ωB97M-V in C-PCM": -467.3}, "energy_without_thermal_terms_by_ωB97M-V_kJ_per_mol": -485.3}, "starts_in_the_search": 8360, "series": ["Si–GeH₃, with OH or GeH₃ on the centre, in which what changes is the number of GeH₃ groups on the centre", "Si(GeH₃)–GeH₃, with H or OH on the centre, in which what changes is the number of OH groups on the centre", "Si(GeH₃)–GeH₃, with OH or F on the centre, in which what changes is the number of F groups on the centre", "M(OH)₂ with two M′H₃ groups, one of which leaves, in which what changes is the elements M and M′", "Si(GeH₃)(OH)₂–GeH₃ with each etchant"], "structures_ang": {"the separate cluster": ["O -1.335 -1.035 1.150", "Si -0.541 0.064 0.185", "O -1.574 1.255 -0.349", "Ge 1.015 1.164 1.622", "Ge 0.428 -1.064 -1.697", "H -1.884 -1.717 0.731", "H -2.167 1.060 -1.092", "H 0.290 1.842 2.804", "H 2.030 0.153 2.190", "H 1.793 2.245 0.845", "H 1.190 -0.071 -2.600", "H 1.421 -2.152 -1.238", "H -0.665 -1.744 -2.552"], "the reactants' complex": ["O 0.127 -0.101 0.136", "Si 0.913 0.906 1.122", "O 0.125 2.363 1.308", "Ge 3.101 1.329 0.212", "Ge 1.056 0.005 3.343", "O -0.796 0.766 -2.103", "O -2.165 0.307 -2.059", "N -1.974 -1.598 0.750", "O 0.930 -2.245 -1.212", "O -0.699 3.359 -1.123", "O -1.659 -2.363 -2.059", "H -0.413 0.434 -1.213", "H -0.175 2.798 0.470", "H 3.922 0.026 0.042", "H 3.018 1.978 -1.194", "H 3.962 2.277 1.083", "H 1.722 0.968 4.354", "H -0.343 -0.346 3.907", "H 1.883 -1.303 3.364", "H -2.794 -1.046 1.021", "H -2.060 -0.675 -2.173", "H -1.772 -2.279 1.488", "H -1.125 -0.955 0.583", "H -2.169 -2.092 -0.135", "H 0.738 -1.419 -0.681", "H 1.578 -1.973 -1.879", "H -0.829 2.492 -1.578", "H -1.581 3.760 -1.087", "H -0.683 -2.415 -1.883", "H -1.837 -2.959 -2.801"], "saddle 1": ["O -1.500 0.549 0.417", "Si -0.502 1.352 -0.648", "O -0.315 2.861 0.075", "Ge -1.560 1.579 -2.786", "Ge 1.767 0.594 -0.721", "O -0.737 -1.305 -1.632", "O -2.001 -1.654 -0.992", "N 0.734 -2.942 -0.435", "O 0.961 -2.219 2.439", "O 1.204 2.567 2.428", "O -0.252 0.199 2.886", "H -1.858 -0.302 0.054", "H -1.105 3.410 0.204", "H -0.587 1.202 -3.924", "H -2.032 3.030 -3.048", "H -2.799 0.663 -2.898", "H 2.115 -0.312 0.476", "H 2.051 -0.202 -2.012", "H 2.745 1.793 -0.694", "H 0.012 -2.114 -1.052", "H -2.649 -1.486 -1.699", "H 1.685 -2.938 -0.812", "H 0.790 -2.714 0.573", "H 0.367 -3.893 -0.529", "H 0.544 -1.340 2.629", "H 0.539 -2.833 3.059", "H 0.709 2.782 1.607", "H 2.114 2.416 2.132", "H -0.785 0.279 2.063", "H 0.345 0.979 2.840"], "intermediate 1": ["O -1.522 0.512 0.715", "Si -0.574 1.001 -0.617", "O 0.019 2.413 0.267", "Ge -1.757 2.263 -2.291", "Ge 1.727 0.360 -1.073", "O -0.889 -0.637 -1.465", "O -2.291 -1.070 -1.447", "N 0.049 -3.016 -0.353", "O 1.047 -2.534 2.217", "O 1.800 1.982 2.274", "O 0.060 -0.109 2.908", "H -2.108 -0.231 0.497", "H -0.681 2.936 0.689", "H -2.662 1.431 -3.239", "H -0.766 3.013 -3.219", "H -2.667 3.365 -1.685", "H 2.247 -0.710 -0.077", "H 1.960 -0.243 -2.481", "H 2.707 1.554 -0.956", "H 0.779 -3.426 -0.943", "H -2.643 -0.682 -2.269", "H 0.434 -2.845 0.611", "H -0.272 -2.108 -0.775", "H -0.740 -3.668 -0.300", "H 2.013 -2.457 2.178", "H 0.727 -1.631 2.487", "H 1.197 2.186 1.512", "H 2.624 1.680 1.862", "H -0.570 0.091 2.176", "H 0.756 0.579 2.797"], "saddle 2": ["O -1.591 0.285 0.537", "Si -0.548 0.639 -0.829", "O 0.748 1.257 0.061", "Ge -1.966 2.300 -1.856", "Ge 0.999 0.458 -2.846", "O -0.562 -1.013 -1.317", "O -1.498 -2.027 -0.551", "N 0.820 -3.139 0.497", "O 0.310 2.186 2.635", "O 2.152 -0.788 1.234", "O -0.233 -0.556 2.832", "H -2.196 0.985 0.821", "H 0.526 1.653 0.940", "H -2.993 2.974 -0.904", "H -2.794 1.678 -3.009", "H -1.145 3.446 -2.498", "H 2.239 -0.474 -2.675", "H 0.363 0.006 -4.196", "H 1.629 1.850 -3.183", "H -0.117 -2.801 0.161", "H -1.893 -1.394 0.094", "H 1.278 -3.676 -0.246", "H 1.409 -2.311 0.748", "H 0.702 -3.741 1.319", "H 0.071 1.274 2.919", "H -0.500 2.705 2.751", "H 1.803 -0.016 0.725", "H 3.105 -0.645 1.336", "H -0.771 -0.367 2.029", "H 0.655 -0.750 2.471"], "the products' complex": ["O -1.491 0.450 -0.190", "Si -0.141 1.297 -0.167", "O 0.669 1.243 1.281", "Ge -0.506 3.618 -0.627", "Ge 0.775 0.391 -3.063", "O 0.971 0.749 -1.284", "O -1.323 -2.064 -0.910", "N 0.767 -2.465 0.934", "O -0.227 -0.744 2.981", "O 2.874 -0.896 -0.180", "O -2.689 -0.292 2.007", "H -1.402 -1.082 -0.683", "H 0.396 0.555 1.933", "H 0.784 4.472 -0.540", "H -1.515 4.264 0.355", "H -1.079 3.856 -2.046", "H 0.651 -1.135 -3.187", "H -0.488 1.121 -3.542", "H 2.055 0.927 -3.718", "H 1.612 -1.989 0.548", "H -0.977 -2.085 -1.815", "H -0.001 -2.421 0.221", "H 0.985 -3.440 1.160", "H 0.454 -1.962 1.789", "H -1.194 -0.607 2.786", "H -0.129 -0.711 3.944", "H 3.344 -1.311 -0.918", "H 2.248 -0.257 -0.603", "H -2.269 0.049 1.150", "H -3.151 0.470 2.387"]}, "run_times": ["search by a learned potential (OrbMol-v2) plus a model of solvation (30 atoms): 1,206 s on 32 vCPUs (AMD EPYC).", "convergence of saddles, with the descents to their ends, by B3LYP-D4 in C-PCM water, in PySCF, 2 runs (30 atoms): 981 to 1,066 s each on 16 vCPUs (AMD EPYC).", "relaxation of the lowest candidates by B3LYP-D4 in C-PCM water, in PySCF, 3 runs (30 atoms): 639 to 771 s each on 16 vCPUs (AMD EPYC, Intel Xeon).", "vibrations by B3LYP-D4 in C-PCM water, in PySCF, 5 runs (30 atoms): 839 to 1,020 s each on 32 vCPUs (AMD EPYC, Intel Xeon).", "search by a learned potential (OrbMol-v2) plus a model of solvation, 3 runs (13 to 17 atoms): 92 to 508 s each on 16 vCPUs (AMD EPYC, Intel Xeon).", "relaxation of the lowest candidates by B3LYP-D4 in C-PCM water, in PySCF, 5 runs (3 to 17 atoms): 17 to 197 s each on 4 vCPUs (AMD EPYC).", "vibrations by B3LYP-D4 in C-PCM water, in PySCF, 3 runs (13 to 17 atoms): 131 to 293 s each on 16 vCPUs (AMD EPYC, Intel Xeon).", "search by a learned potential (OrbMol-v2) plus a model of solvation, 2 runs (3 to 4 atoms): 10 to 60 s each on 4 vCPUs (AMD EPYC).", "vibrations by B3LYP-D4 in C-PCM water, in PySCF, 2 runs (3 to 4 atoms): 7 to 13 s each on 4 vCPUs (AMD EPYC).", "def2-TZVPD single points in PySCF, in four functionals in SMD water, and in ωB97M-V also in C-PCM and a vacuum, 5 runs (30 atoms): 786 to 1,065 s each on 8 vCPUs (AMD EPYC, Intel Xeon).", "def2-TZVPD single points in PySCF, in four functionals in SMD water, and in ωB97M-V also in C-PCM and a vacuum, 5 runs (3 to 17 atoms): 18 to 231 s each on 4 vCPUs (AMD EPYC, Intel Xeon)."]}